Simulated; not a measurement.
{"formula": "In2SnI2Cl2", "space_group": "Immm", "property": "refractive index and optical absorption", "method": {"name": "r²SCAN+rVV10 by independent particles, moved to HSE06's gap, without excitons, local fields, phonons or spin–orbit coupling", "program": "dft", "known_error": "In our tests on 54 crystals with direct gaps over 1.2 eV, it missed the refractive index measured below the gap by 3% on average, while Abbe numbers were about a quarter too high, and absorption near the edge was often only half the measured."}, "notes": ["If p, d or f levels of I form a band edge, spin–orbit coupling mixes them, which can shrink the spread between polarisations.", "The onsets share the error of HSE06's gap. In our tests on 31 oxides and halides of Zn, Cd, Ga, In, Ge, Sn or Sb, HSE06's gap was nearly always narrower than the measured one, by 0.55 eV on average.", "Coordinates of k are in the reciprocal axes of the conventional cell.", "The remaining notes are on the crystal's structure and ground state.", "The gap of a halide in r²SCAN+rVV10 is typically 25 to 35% too narrow, by our tests."], "caution": "Some of these results are doubtful; see the notes after them.", "values": {"refractive_index_at_long_wavelengths": 2.57, "electronic_permittivity": 6.62, "refractive_index_at_589_nm": 3.05, "refractive_index_at_589_nm_by_polarisation": {"along a": 2.7, "along b": 2.72, "along c": 3.64}, "birefringence_at_long_wavelengths": 0.425, "birefringence_at_589_nm": 0.939, "abbe_number": null, "onset_of_direct_absorption_at_1_per_μm_eV": 1.99, "onset_above_band_gap_eV": 0.11, "onset_of_direct_absorption_at_10_per_μm_eV": 2.84, "direct_absorption_at_589_nm_per_μm": 5.1, "efficiency_of_an_ideal_solar_cell_0.5_μm_thick_by_direct_absorption_percent": 21.2}, "structure": {"cell": {"a": 4.313, "b": 7.134, "c": 15.381}, "sites": [["In", "4i", 0, 0, 0.3634], ["Sn", "2b", 0, 0.5, 0.5], ["I", "4j", 0.5, 0, 0.2037], ["Cl", "4g", 0, 0.2589, 0]], "relaxed_in": "r²SCAN+rVV10", "starting_structure": "a calculated one from the Alexandria database"}, "ground_state": {"method": "r²SCAN+rVV10", "program": "dft", "energy_above_hull_meV_per_atom": 71, "magnetic_order": "none"}, "notes_on_the_results": {"notes": ["Every transition is moved up by 0.33 eV, which makes the least direct gap 1.99 eV, as in HSE06. The band gap in HSE06 is 1.87 eV, and without phonons nothing is absorbed between the two.", "The transition across r²SCAN+rVV10's least direct gap, at a point near k = (0, 0.24, 0.31), is allowed: its Kane energy 2|p|²/m is 1.09 eV, as a mean over polarisations (0.00 along a, 1.5 along b and 1.7 along c).", "Some polarisation reaches 1 per μm at 1.99 eV, and at 2.36 eV all of them do, a spread of 0.37 eV. By axis, it is first reached at 2.36 eV along a, 1.99 eV along b and 1.99 eV along c.", "Up to 9 eV, the mean ε₂, smoothed by 0.1 eV, has peaks of 8.0 at 3.3 eV and 11 at 5.2 eV.", "Light of 589 nm lies above the direct gap, so the index there is the real part of a complex one, which we haven't tested and which can change fast with the wavelength. The mean index rises by 0.0882 from 656 to 486 nm, for an Abbe number of 23.2, which doesn't count, since the crystal absorbs at or near those wavelengths.", "Sunlight (AM1.5G) offers 17.7 mA/cm² above the band gap of 1.87 eV, of which a film 500 nm thick on a mirror, with no reflection at its front, absorbs 14.7 by direct transitions. With only the radiative loss of a perfect absorber with that gap, a film's efficiency would be 21.2%.", "Spin–orbit coupling, which is left out, narrows the least direct gap by 0.07 eV, and may move the onsets by as much.", "The remaining notes are on the crystal's structure and ground state.", "The crystal's relaxation moved far from the starting structure.", "The crystal's relaxation began in space group C2/m with 7 atoms in the primitive cell, and ended within 0.03 Å of the higher symmetry of space group Immm.", "The crystal's strongest bonds, judged by their lengths, formed layers before its relaxation, and now form a three-dimensional network."]}, "run_times": {"this_property": ["HSE06 single point with band energies (7 atoms, 48 k-points, bands at 6 k-points): 19 s on 16 vCPUs (Intel Xeon).", "r²SCAN+rVV10 single point with independent-particle optics (7 atoms, 64 k-points, 32-point k-mesh for the optics, 86 bands, k·p interpolation between the k-points): 56 s on 4 vCPUs (Intel Xeon).", "r²SCAN+rVV10 single point with independent-particle optics (7 atoms, 64 k-points, 1 k-point for the optics, 15 empty bands): 29 s on 4 vCPUs (Intel Xeon).", "Together these used 11 vCPU-minutes."]}}